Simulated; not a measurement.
{"formula": "LuNbO4", "space_group": "I4_1/a", "property": "point defect", "of": {"defect": "Cl on O's site"}, "method": {"name": "HSE06 supercell at one k-point, with the atoms held where r²SCAN left them after a search in PBEsol, and corrected for its size", "program": "VASP 6.6.1, with our DFT code for the band gap and the permittivities, and pydefect 0.10.1 for the correction"}, "notes": ["Charges from +1 to −1 were calculated, in a supercell of 60 atoms whose images lie 9.8 Å apart. There, at one mean-value k-point, away from Γ, VASP relaxed eleven defect structures with PBEsol, and then, with r²SCAN, the best at each charge that the defect held. A relaxation stops, often at its first step in the second functional, once it is predicted to gain under 4 meV more in the first or 8 meV in the second, and that gain is counted. One that runs out of steps may have up to 50 meV left. The size correction (after Kumagai and Oba) uses a static permittivity of 15 to 23 by axis.", "Only the nearest neighbours are listed, so longer bonds may be left out.", "In such a compound of Nb, HSE06's gap may be too wide as well as too narrow, and the levels' depths err with it.", "The remaining notes are on the crystal's structure and ground state.", "In a wide-gap oxide of Ti, V, Nb, Ta, Mo or W, the gap in r²SCAN is typically 0 to 15% below the measured edge of absorption, by our tests."], "caution": "Some of these results are doubtful; see the notes after them.", "structure": {"origin_choice": 2, "cell": {"a": 5.134, "c": 10.816}, "sites": [["Lu", "4a", 0, 0.25, 0.125], ["Nb", "4b", 0, 0.25, 0.625], ["O", "16f", 0.1828, 0.0024, 0.2845]], "relaxed_in": "r²SCAN", "starting_structure": "a guess, made by putting other elements into another crystal's structure, and relaxing or resizing it with learned potentials"}, "values": {"host_band_gap_eV": 5.35, "stable_charges": [1, 0, -1], "transition_levels": [{"charges": "+1/0", "above_valence_band_eV": 3.93, "below_conduction_band_eV": 1.43}, {"charges": "0/-1", "above_valence_band_eV": 4.27, "below_conduction_band_eV": 1.08}]}, "ground_state": {"method": "r²SCAN", "program": "our DFT code", "energy_above_hull_meV_per_atom": 0, "magnetic_order": "none"}, "notes_on_the_results": {"notes": ["VASP then ran HSE06 on four of the defect's structures and on the perfect cell, with the atoms held. Those are the states that were stable in r²SCAN or might become so, and the hybrid hasn't tested any other charge. The valence-band top is the perfect cell's highest level, moved by r²SCAN's step from its k-point to the true top, and the gap of 5.4 eV is HSE06's by our DFT code.", "As the Fermi level rises through the gap, the defect's charge goes from +1 to 0, then −1. (+1/0) lies 3.93 eV above the valence-band top and 1.43 eV below the conduction-band bottom. (0/−1) lies 4.27 eV above the valence-band top and 1.08 eV below the conduction-band bottom.", "Counting from the valence-band top, the study from r²SCAN's energies, in the same gap, has (+1/0) at 3.86 eV; (0/−1) unsettled at 4.33 eV. That study's energy at a charge of 0 isn't plain r²SCAN's, whose self-interaction tends to spread a carrier. The trapped electron's energy is taken from its orbital, as calculated in the same structure without that carrier.", "At a charge of +1, it has 2 Nb at 2.40 to 2.86 Å, 2 Lu at 2.56 Å and 6 O at 2.69 to 2.89 Å, where O had 2 Nb at 1.88 to 2.70 Å, 2 Lu at 2.29 to 2.34 Å and 6 O at 2.67 to 2.78 Å. At a charge of 0, with one unpaired electron and 85% of the atoms' spin on one Nb, it has 2 Nb at 2.37 to 2.84 Å, 2 Lu at 2.55 Å and 6 O at 2.71 to 2.88 Å, where O had 2 Nb at 1.88 to 2.70 Å, 2 Lu at 2.29 to 2.34 Å and 6 O at 2.67 to 2.78 Å. At a charge of −1, it has 2 Nb at 2.49 to 2.83 Å, 2 Lu at 2.58 to 2.66 Å and 8 O at 2.71 to 3.03 Å, where O had 2 Nb at 1.88 to 2.70 Å, 2 Lu at 2.29 to 2.34 Å and 8 O at 2.67 to 2.99 Å, and lies 0.3 Å off the site, and one Nb atom has moved 0.9 Å away from the defect's site.", "With self-interaction taken out, the study in r²SCAN traps an electron 1.50 eV from the conduction-band bottom, at a charge of 0. Methods can differ by half an eV or more on such a carrier, even on one structure.", "Another form of this crystal is 2 meV per atom lower, so this one may be unstable to a distortion that this supercell can't hold."], "on_the_method": {"known_error": "Twenty donors' levels were 0.13 eV from measured ones on average, but the eight deeper than 0.1 eV were 0.3 off and the worst 1.2."}}, "run_times": {"this_property": ["Our DFT code, r²SCAN single point (12 atoms, 75 k-points): 7 s on 4 vCPUs (AMD EPYC).", "Our DFT code, HSE06 single point with band energies (12 atoms, 32 k-points, bands at 2 k-points): 26 s on 16 vCPUs (AMD EPYC).", "Our DFT code, r²SCAN single point with band energies (12 atoms, 128 k-points, bands at 4 k-points): 8 s on 4 vCPUs (AMD EPYC).", "Our DFT code, r²SCAN DFPT Γ-point phonons, permittivity and Born charges with their ground state (12 atoms, 75 k-points, further k-points of its own for the field's response): 24 s on 16 vCPUs (AMD EPYC).", "pydefect, finite-size charge corrections, 16 runs: 2 to 3 s each on 4 vCPUs (AMD EPYC), summing to 44 s.", "Its runs, timed or not, include those on the perfect crystal, and the semilocal search for the defect's structures."]}}